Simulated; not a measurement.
{"property": "migration barrier of a dopant or an impurity", "host": "ZrO2", "host_structure": "monoclinic", "guest": "Ta", "defect": "interstitial Ta", "charge": 5, "unpaired_electrons": 0, "choice_of_charge": "A rough first look in r²SCAN tried the charges +5, +4, +3 and +2. This one was taken as the lowest of those over part of the gap. It needn't be the stable one at a given Fermi level.", "definition": "The highest point of the lowest path that was found on which the guest can travel without end in at least one direction, counted from the defect's lowest form (a form is a relaxed local minimum), at a fixed charge and spin. As for diffusion in equilibrium, the path needn't pass through that form, though a guest that starts there has to get out of it first. The guest may take a host atom's site while that atom stays beside it (within 3.3 Å for the lowest form, unless the path has a lower one, and about 4.7 Å on the way, or 0.3 Å more in the larger cell). It leaves out the energy to form the defect, and any trapping at others.", "method": "Plane-wave PAW DFT in our DFT code, on the host's r²SCAN lattice, with the supercell fixed and all atoms free. Forms were relaxed from many starts and joined by climbing-image elastic bands, in r²SCAN at 420 eV, in 96 sites with one mean-value k-point. The search then went on from its low forms and hops in 240 sites with the Γ point. In all it took 229 relaxations and 181 bands in r²SCAN. r²SCAN's barrier is from single points on the deciding structures, at 520 eV with one mean-value k-point. HSE06's adds to each of those the change from r²SCAN to HSE06 in the 96-site cell, where both relaxed the forms and the bands. HSE06 had no search of its own. The barrier has no spin polarisation. Single points at 420 eV, with the searches' k-points, then tested the lowest form and the highest saddle against r²SCAN's triplet and, if that lay under 2.5 eV above, against a start with opposite spins. Warnings about magnetism can come from those. A charged cell has a uniform background, and no correction, which would nearly cancel in a barrier. There is no zero-point, thermal, spin–orbit or added dispersion term.", "known_errors": "Against measured barriers of interstitials, r²SCAN missed 13 in covalent semiconductors, mostly silicon, by 0.11 eV on average (at worst 0.75 too low); 5 of H, Li and He in TiO₂, SnO₂ and In₂O₃ by 0.42 eV on average (at worst 1.15 too low); and 10 loosely measured ones, most in nitrides, by 0.43 eV on average (at worst 1.15 too low). HSE06 did about as well. None was of a halogen or in HfO₂, ZrO₂ or Al₂O₃, and a measured barrier can include trapping or be along a harder direction. The search can miss a lower form or path. A second one, with other random starts and twice the effort, moved 3 of 97 barriers by over 0.1 eV. VASP, on the same structures, came within 0.02 eV of 18 r²SCAN barriers of closed-shell defects in hosts with a gap, on average, and 0.11 at worst.", "doubts": ["Some of these results are doubtful; see the notes after them."], "migration_barrier_eV": {"r2SCAN": 2.09, "HSE06": 2.1}, "r2SCAN_barrier_is_for_travel": "along [1 0 1]", "directions": {"about": "These are r²SCAN's as relaxed, and those by extent count from form A. Directions and planes are in the conventional cell, and stand for their equivalents, which together may span more dimensions than one path does. All but the lowest had a lighter search, and so are upper bounds.", "r2SCAN_barriers_by_extent_of_travel_eV": {"along [1 0 1]": 2.09, "within the (0 1 0) plane": 2.38, "in all three dimensions": 2.46}, "if_it_never_rests_on_a_host_site": {"r2SCAN_barrier_eV": 2.42, "from_a_form_whose_r2SCAN_energy_is_eV": 0.04, "which_is": "Ta between the sites. Nearest to the guest are 7 O at 1.92 to 2.31 Å."}}, "path": {"about": "Structures and energies here are r²SCAN's as relaxed, before the final single points, and energies count from form A. A letter stands for all of a form's copies by symmetry, and a hop may be taken either way. Up to five of the lowest forms are listed, with those on the path. Other atoms than those named may lie well off their sites.", "forms": {"A": {"r2SCAN_energy_eV": 0.0, "is": "Ta on a site of Zr, with a displaced Zr atom 3.2 Å from it. Nearest to the guest are 5 O at 1.89 to 2.10 Å and 1 O at 2.34 Å."}, "B": {"r2SCAN_energy_eV": 0.03, "is": "Ta on a site of Zr, with a displaced Zr atom 3.2 Å from it. Nearest to the guest are 5 O at 1.88 to 2.06 Å and 1 O at 2.35 Å."}, "C": {"r2SCAN_energy_eV": 0.04, "is": "Ta between the sites. Nearest to the guest are 7 O at 1.92 to 2.31 Å."}, "D": {"r2SCAN_energy_eV": 0.06, "is": "Ta between the sites. Nearest to the guest are 7 O at 1.91 to 2.34 Å."}, "E": {"r2SCAN_energy_eV": 0.15, "is": "Ta on a site of Zr, with a displaced Zr atom 3.0 Å from it. Nearest to the guest are 6 O at 1.87 to 2.19 Å."}, "F": {"r2SCAN_energy_eV": 0.27, "is": "Ta between the sites, with a displaced Zr atom 2.9 Å from it. Nearest to the guest are 6 O at 1.91 to 2.08 Å."}, "G": {"r2SCAN_energy_eV": 0.31, "is": "Ta 0.5 Å from a site of Zr, with a displaced Zr atom 2.7 Å from it. Nearest to the guest are 3 O at 1.88 to 1.92 Å and 4 O at 2.20 to 2.33 Å."}, "H": {"r2SCAN_energy_eV": 1.24, "is": "Ta between the sites, with a displaced Zr atom 3.0 Å from it. Nearest to the guest are 5 O at 1.85 to 2.04 Å."}, "I": {"r2SCAN_energy_eV": 1.27, "is": "Ta between the sites. Nearest to the guest are 6 O at 1.88 to 2.07 Å."}, "J": {"r2SCAN_energy_eV": 1.65, "is": "Ta between the sites. Nearest to the guest are 6 O at 1.86 to 2.16 Å."}, "K": {"r2SCAN_energy_eV": 1.74, "is": "Ta between the sites. Nearest to the guest are 6 O at 1.84 to 2.25 Å."}}, "hops": [{"hop": 1, "between": ["C", "J"], "largest_moves": "Zr by 1.5 Å and Ta by 1.2 Å", "r2SCAN_energies_along_it_eV": [0.04, 0.1, 0.43, 1.46, 2.06, 1.81, 1.65]}, {"hop": 2, "between": ["K", "J"], "largest_moves": "Zr by 1.1 Å and Ta by 0.4 Å", "r2SCAN_energies_along_it_eV": [1.74, 1.91, 2.09, 1.94, 1.72, 1.65], "is_the_highest": true}, {"hop": 3, "between": ["I", "K"], "largest_moves": "Zr by 1.4 Å and Ta by 0.9 Å", "r2SCAN_energies_along_it_eV": [1.27, 1.46, 1.69, 2.07, 1.97, 1.89, 1.74]}, {"hop": 4, "between": ["I", "H"], "largest_moves": "Zr by 1.5 Å and Ta by 1.4 Å", "r2SCAN_energies_along_it_eV": [1.27, 1.46, 1.72, 2.07, 1.97, 1.76, 1.75, 1.54, 1.24]}, {"hop": 5, "between": ["G", "H"], "largest_moves": "Zr by 1.3 Å and Ta by 1.1 Å", "r2SCAN_energies_along_it_eV": [0.31, 0.86, 1.47, 1.79, 1.56, 1.24]}, {"hop": 6, "between": ["G", "F"], "largest_moves": "Ta by 0.9 Å", "r2SCAN_energies_along_it_eV": [0.31, 0.34, 0.39, 0.53, 0.36, 0.27]}, {"hop": 7, "between": ["I", "F"], "largest_moves": "Ta by 0.8 Å, O by 0.8 Å and O by 0.7 Å", "r2SCAN_energies_along_it_eV": [1.27, 1.33, 1.21, 0.95, 0.77, 0.52, 0.33, 0.27]}, {"hop": 8, "between": ["C", "D"], "largest_moves": "Ta by 1.5 Å", "r2SCAN_energies_along_it_eV": [0.04, 0.12, 0.21, 0.37, 0.37, 0.26, 0.06]}, {"hop": 9, "between": ["D", "C"], "largest_moves": "Zr by 0.7 Å", "r2SCAN_energies_along_it_eV": [0.06, 0.15, 0.17, 0.11, 0.04]}], "a_sequence_of_hops_that_repeats": [1, 2, 3, 4, 5, 6, 7, 3, 2, 1, 8, 9], "at_the_highest_saddle": "Nearest to the guest are 6 O at 1.86 to 2.13 Å.", "r2SCAN_top_of_the_lowest_path_found_that_passes_through_A_as_relaxed_eV": 2.11}, "r2SCAN_as_relaxed_by_sites_in_the_supercell_eV": {"96": 2.26, "240": 2.09, "96, for the larger cell's form and saddle": 2.0}, "structures": {"about": "The cells are the host's r²SCAN ones. The atoms are those within 4.5 Å of the guest, in Å from it, as r²SCAN relaxed them. The saddle needn't lie beside the lowest form.", "space_group": "P2_1/c (14)", "conventional_cell_ang": [[5.154, 0.0, 0.0], [0.0, 5.226, 0.0], [-0.872, 0.0, 5.259]], "supercell_ang": [[-3.41, 10.451, -10.518], [3.41, 10.451, 10.518], [14.59, 0.0, 5.259]], "lowest_form": ["Ta 0.00 0.00 0.00", "O 1.51 1.10 0.24", "O 0.95 -1.42 -0.80", "O 0.49 -0.63 1.80", "O -0.91 1.23 -1.33", "O -1.81 -0.93 0.52", "O -1.26 1.58 1.17", "O -1.38 -1.17 -1.99", "Zr -2.94 0.00 -1.30", "Zr 2.38 0.43 2.19", "Zr -0.53 -2.28 2.65", "Zr 0.33 -2.22 -2.79", "Zr -2.82 0.45 2.17", "O 1.16 1.91 2.86", "Zr -2.30 2.79 -0.44", "O 2.01 1.90 -2.40", "O 3.39 -1.13 0.91", "Zr -2.33 -2.83 -0.51", "O -3.63 1.12 0.20", "O 1.47 -0.67 -3.47", "Zr 2.81 -2.63 -0.49", "O 1.04 3.66 -0.78", "Zr 2.82 2.64 -0.51", "O -1.25 -3.61 1.15", "Zr -0.55 3.05 2.59", "Zr -1.71 0.38 -3.68", "Zr 0.38 3.09 -2.72", "O -0.79 -3.78 -1.50", "O -2.13 -1.08 3.45", "O -3.08 1.78 -2.37", "O 3.87 1.54 1.14", "O 3.85 -1.06 -1.72", "O 1.57 -4.08 0.22", "O -1.68 1.46 3.78", "O -4.14 -1.50 -0.77"], "highest_saddle": ["Ta 0.00 0.00 0.00", "O -0.22 1.40 -1.21", "O 1.52 -1.15 -0.06", "O -0.59 -1.29 -1.31", "O -0.93 1.05 1.50", "O 1.55 1.26 0.71", "O -1.17 -1.32 1.18", "Zr 0.31 -2.86 0.44", "Zr 0.17 2.93 0.38", "O 2.39 0.80 -1.73", "Zr -2.93 -0.16 1.14", "Zr 1.14 -0.05 -3.00", "Zr -0.11 -0.40 3.21", "O 0.95 -1.94 2.42", "Zr 3.26 0.05 0.03", "O -2.82 0.81 -2.01", "O -3.23 1.73 0.67", "O 1.50 0.80 3.40", "Zr -1.73 2.26 -2.69", "O -3.85 -1.03 -0.34", "O -0.18 1.23 -3.82", "O 1.90 -1.86 -3.02", "O -0.98 3.81 -1.24", "O -0.47 -3.99 -1.04", "O 0.96 3.40 2.26", "Zr -1.54 -2.86 -2.70", "O -0.42 -1.36 -4.00", "O 2.02 -3.69 0.75", "O 3.82 -1.42 1.44", "O -1.40 3.86 1.41", "Zr -2.48 2.45 2.63", "Zr 2.67 2.30 2.66", "O 1.44 4.19 -0.38", "O -0.89 -4.10 1.62"]}, "notes_on_the_results": {"doubts": ["The lowest form's or the saddle's largest moves, in the smaller cell and then in HSE06, add up to over 0.8 Å, so HSE06's value is less sure."]}, "warnings_in_any_run_including_those_set_aside": {"cutoff_below_recommended": "The cutoff of 420 eV is below the recommended 500 eV.", "changed_orbitals": "An atom's p, d or f electrons moved to other orbitals or atoms between two SCF runs.", "changed_spin": "The magnetic moment of an atom or the cell changed by 0.1 Bohr magnetons between two SCF runs.", "neb_end_point": "The last end point is at least 0.028 eV higher than another geometry on the same side of the energy maximum, so the barrier from this end point is underestimated.", "barrier_in_doubt": "The path is highest at an end point, so it has no barrier, to the accuracy of force_tolerance.", "lost_moment": "An atom or the cell lost its initial magnetic moment."}, "run_times": ["a first look at one charge, with several r²SCAN relaxations side by side, in our DFT code (97 atoms): 400 s on 16 vCPUs (AMD EPYC).", "a stretch of the search, which is many r²SCAN relaxations and elastic bands, in our DFT code, 6 runs (97 to 241 atoms): 2,393 to 6,716 s each on 16 vCPUs (AMD EPYC).", "r²SCAN single point, in our DFT code, 2 runs (97 atoms): 21 to 38 s each on 16 vCPUs (AMD EPYC).", "r²SCAN single point, at the higher cutoff and on the finer mesh, in our DFT code, 8 runs (241 atoms): 70 to 82 s each on 16 vCPUs (AMD EPYC).", "relaxations in r²SCAN and then in HSE06, in our DFT code, 3 runs (97 atoms): 89 to 109 s each on 16 vCPUs (AMD EPYC).", "elastic bands in r²SCAN and then in HSE06, with their ends' relaxations, in our DFT code, 5 runs (97 atoms): 588 to 1,029 s each on 16 vCPUs (AMD EPYC).", "HSE06 single point, in our DFT code (97 atoms): 60 s on 16 vCPUs (AMD EPYC).", "r²SCAN single points that test a closed shell against spin-polarised states, in our DFT code, 3 runs (97 to 241 atoms): 73 to 197 s each on 16 vCPUs (AMD EPYC)."]}